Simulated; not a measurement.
{"film": "amorphous Ga–Zn oxide (Ga:Zn = 2:1)", "defect": "an oxygen vacancy", "method": "Plane-wave PAW DFT in VASP 6.6.1, with the potentials In_d, Ga_d_GW, Zn, O and H, at 450 eV, in a periodic amorphous cell of about 72 metal atoms, made self-consistent at the one k-point (¼, ¼, ¼). Each run begins with a rough one in PBEsol, which in a charged cell gives a BRMIX warning, as it starts from neutral atoms. Every run is a single point at a structure that r²SCAN relaxed in our DFT code, in a cell that a learned potential had quenched. A defect's structure is a minimum from a search about one site. It needn't be the lowest there, nor its charge the stable one. The cell has one defect for about 100 O, and a uniform background cancels any charge. Its O are matched to the perfect film's by the least movement, which also names any vacant site, and a distance from the defect is from the nearest of that site and its H. r²SCAN and LAK are meta-GGAs, and HSE06 is a screened hybrid. A shift is a core electron's binding energy, as XPS sees it, less its element's mean in the perfect cell. An initial-state shift has no hole, and is that of the depth of r²SCAN's 1s level, for the metals too. A shift with the hole comes from the cost in total energy of taking an electron from one atom's O 1s, In 3d, Ga 2p or Zn 2p shell and out of the cell, while the valence electrons relax, without spin, and the atoms and the other core electrons are held. That cost less the 1s level's depth is set against its mean over eight O, or two atoms of that metal, drawn at random from the perfect cell, and the difference is added to the initial-state shift. A defect's cell is aligned with the perfect one on the levels of the half of the atoms that lie furthest from the defect. The atoms described are any hydroxyl's O, the nearest metal to any H on metal and, where electrons are trapped, the nearby metal or pair of metals whose spheres gain most s electrons in r²SCAN. Beside an H, those must also match the metals that hold the electrons in our DFT code. If that leaves no O or no metal, the most changed one is added, which is that within 4 Å whose 1s level the defect moves most, up or down. In, Ga and Zn count as bonded to O within 2.65, 2.35 and 2.5 Å, and to H within 2.45, 2.2 and 2.25, and H to O within 1.3.", "film's_making": "The film is modelled by 8 cubic, periodic and stoichiometric cells of 168 atoms, with no surface and no hydrogen of their own. A learned potential cooled each from a melt, at 10 K/ps from 1,900 to 700 K, at no pressure. r²SCAN relaxed the cells to zero pressure, though a cube keeps a shear stress of about 1 GPa, and aged them: it put a vacancy (neutral, and +2) or a proton at each O, or a hydride beside each metal atom, relaxed, undid that and relaxed again, and kept any form that was over 0.04 eV lower with no O–O or metal–metal bond. A wider search can still find lower ones. A sputtered or ALD film isn't made so, and its structure may differ.", "known_errors": "An initial-state shift can have the wrong sign beside a defect: in our first 450 or so defects, r²SCAN's hole added 0.4 to 1.0 eV at a hydroxyl, and took 0.3 to 1.0 eV from a metal with trapped electrons, 0.2 ± 0.1 from a hydride's metal and 0.1 ± 0.2 from an O beside a vacancy. Beside a charged defect that was alone, with no free carriers, the shifts would be roughly 0.2 eV higher for each positive charge and lower for each negative one, which can be 100% of them, and that isn't added. The few drawn atoms leave the zero of the shifts with a hole unsure by about 0.04 eV, or 8% of a shift of 0.5 eV. In five defects' cells, a cutoff of 600 eV or four k-points moved r²SCAN's shifts by at most 0.01 eV, or 2% of their mean size. Between gases, such shifts were within about 5% of those of PySCF with all electrons, though each metal had only two or three gases. No larger cell was tried, and no second code has repeated a film.", "lab_check": "Against hydroxyls' measured O 1s shifts in eight crystalline hydroxides and oxyhydroxides, r²SCAN's were 14% (0.16 eV) off on average, mostly too small, which passes our bar of 25%. LAK's and HSE06's were 12% off. In amorphous InGaZnO₄, ZnGa₂O₄ and ZnAl₂O₄, seven separations of O 1s from a metal's line, less the same in that metal's own oxide, were 92% (0.23 eV) off in r²SCAN, which misses that bar, though the sources themselves scatter by 0.1 to 0.3 eV. The shifts of metal–metal bonds in GaSe and InSe had the right sign and were 33% too small, but are too few for a test. No shift at a vacancy or a hydride was checked.", "series": "XPS shifts: oxygen vacancies in amorphous Ga–Zn oxide (Ga:Zn = 2:1)", "cell": {"name": "cell 8, site 148", "atoms_with_no_defect": "Ga48 Zn24 O96", "side_Å": 12.94, "film's_density_g/cm³": 5.08}, "charge": "+2", "metals_about_the_vacant_site_in_the_perfect_film": "Ga2Zn", "atoms_within_4_Å_of_the_defect_or_described_below,_by_their_numbers_in_this_cell,_xyz_in_Å": "the vacant site: 0.00 0.00 0.00; O 78: 0.84 -0.78 -1.62; Ga 31: -0.66 0.16 -2.17; Zn 49: 1.88 -1.31 -0.06; Ga 40: -2.29 -0.70 0.34; O 94: -2.18 0.47 -1.09; O 163: -1.68 -0.16 2.00; O 81: 1.01 -2.67 0.86; O 124: -1.91 -2.37 -0.41; O 158: -0.14 3.00 -0.63; O 115: 0.02 2.22 2.14; Ga 32: -0.22 0.48 3.08; O 140: 1.44 -0.18 2.83; Ga 28: 1.04 3.14 0.87; Zn 62: 2.91 0.72 1.82; Zn 57: -0.47 -3.51 -0.06; O 112: 3.49 -0.56 0.43; O 166: 2.66 2.28 0.70; O 141: -0.62 1.65 -3.18; Ga 16: 0.53 -2.20 -2.86; O 130: -1.00 -1.26 -3.35; Zn 54: -1.85 3.45 -0.02; Ga 15: 0.25 3.11 -2.43", "atoms": [{"line": "O 1s of atom 78", "is": "the most changed O within 4 Å", "neighbours_(and_how_many_O_each_metal_has)": "Ga at 1.85 Å (4 O), Ga at 1.92 Å (4 O), Zn at 1.95 Å (3 O)", "from_the_defect_Å": 1.98, "in_the_perfect_film": "Ga at 1.84 Å (4 O), Zn at 1.95 Å (4 O), Ga at 1.96 Å (5 O)", "moved_from_there_Å": 0.67, "initial-state_shift_in_r²SCAN_eV": 0.49, "of_which_the_change_from_the_perfect_film_eV": 1.12, "shift_with_the_hole_eV": {"r²SCAN": 0.45, "LAK": 0.46, "HSE06": 0.47}}, {"line": "Zn 2p of atom 49", "is": "the most changed metal within 4 Å", "neighbours": "O at 1.85, 1.85 and 1.95 Å; nearest metal Zn at 2.96 Å", "from_the_defect_Å": 2.29, "in_the_perfect_film": "O at 1.91, 1.91, 1.95 and 2.09 Å; nearest metal Ga at 3.02 Å", "moved_from_there_Å": 0.34, "initial-state_shift_in_r²SCAN_eV": 0.34, "of_which_the_change_from_the_perfect_film_eV": 0.93, "shift_with_the_hole_eV": {"r²SCAN": 0.25, "LAK": 0.23, "HSE06": 0.27}}], "other_atoms_within_4_Å": {"columns": "the atom (and its neighbours), its distance from the defect in Å, its initial-state shift in r²SCAN, and the change in that from the perfect film, in eV", "rows": ["Ga 31 (4 O, was 5 O) 2.28 0.50 0.59", "Ga 40 (4 O) 2.42 0.48 0.52", "O 94 (Ga3) 2.48 1.10 1.07", "O 163 (Ga3) 2.62 0.79 0.31", "O 81 (GaZn2) 2.98 -0.57 0.31", "O 124 (Ga2Zn) 3.07 0.11 0.35", "O 158 (Ga2Zn) 3.07 0.58 0.33", "O 115 (Ga2Zn) 3.09 0.07 -0.25", "Ga 32 (5 O, was 4 O) 3.13 0.64 0.56", "O 140 (Ga2Zn) 3.18 0.14 0.07", "Ga 28 (4 O) 3.42 0.24 0.10", "Zn 62 (4 O) 3.51 0.08 0.12", "Zn 57 (4 O) 3.54 0.01 0.17", "O 112 (GaZn2) 3.56 -0.38 0.24", "O 166 (GaZn3, was GaZn2) 3.58 0.09 0.15", "O 141 (Ga2Zn) 3.64 0.11 0.39", "Ga 16 (4 O) 3.65 0.41 0.61", "O 130 (Ga3) 3.72 0.38 0.47", "Zn 54 (3 O) 3.92 0.92 0.14", "Ga 15 (4 O) 3.96 0.15 0.31"]}, "initial-state_shifts_in_r²SCAN_of_the_cell's_95_O": {"mean_change_from_the_perfect_film_of_the_12_within_4_Å_eV": 0.38, "greatest_eV": {"here": 1.18, "at_the_same_sites_in_the_perfect_film": 0.85}, "number_over_+0.8_eV": {"here": 3, "at_the_same_sites_in_the_perfect_film": 1}}, "rough_addition_to_the_shifts_beside_the_defect_if_it_were_alone,_with_no_background_or_free_carriers,_as_a_point_charge_in_the_film's_calculated_static_permittivity_eV": 0.49, "mean_seconds_for_one_hole_on_16_vCPUs,_with_the_last_two_starting_from_r²SCAN's_orbitals": {"the start in PBEsol": 208, "r²SCAN": 263, "LAK": 262, "HSE06": 2386}, "run_times": ["r²SCAN ground state, with core levels and field gradients, in VASP, 2 runs (167 to 168 atoms): 559 to 736 s each on 16 vCPUs (AMD EPYC).", "single points with a core hole in r²SCAN, then LAK, then HSE06, in VASP, 2 runs (167 atoms): 2,511 to 3,729 s each on 16 vCPUs (AMD EPYC, Intel Xeon).", "LAK ground state, with core levels and field gradients, in VASP (167 atoms): 646 s on 16 vCPUs (Intel Xeon).", "HSE06 ground state, with core levels and field gradients, in VASP (167 atoms): 3,076 s on 16 vCPUs (AMD EPYC)."]}